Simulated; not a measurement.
{"formula": "FePtO4", "space_group": "I4_1md", "property": "orbital make-up of the electronic states", "method": {"name": "r²SCAN+U (U = 2.5 eV on Fe), with Löwdin's projections of the states", "program": "our DFT code", "known_error": "In our tests on eleven compounds of Cr to Ni, VASP's U, which acts on other orbitals than our DFT code's, gave the d states 1 to 9 points more of the valence edge, in one made the lowest empty state another band's, and moved the d states' centre up by up to 0.4 eV and the anion's p down by up to 0.6 in the five where those were compared, while another choice of orbitals often changes a share by 10 to 60% of itself."}, "notes": ["Our DFT code projects the states on free atoms' orbitals, made orthogonal by Löwdin's method, and our own script averages over energy, so counts and shares are approximate.", "A shell's centre is the mean energy of the middle 80% of its filled states, over all its element's atoms, and its marks are the means around their 10% and 90% points. Its count includes its share of the bonds, so a formally empty shell has one too.", "What a shell has below the lowest energy that is counted, as in the 2s bands of N, O and F, is left out, so its count can be short.", "Energies are from the Fermi level, and states are counted down to −12 eV. A shell may have gaps between its marks, so its centre is a mean and needn't be a level. Weight in a distant band can pull a mark far out, and the centre too.", "The U lowers the filled states of the shell that it acts on and raises the empty ones, so these figures depend on its size.", "Densities of states are of both spins, and are converged to about 5%, except beside narrow peaks and in dips. Those at the Fermi level are averaged over about 0.1 eV, so beside a steep edge they take in its tail.", "The rest of the states lies in shells that aren't named, such as most elements' outer s, or in no orbital, as between the atoms. Most metals' empty p shells aren't projected on, so their neighbours' counts and shares take in part of that weight.", "These states are calculated without spin–orbit coupling, which would split Pt 5d.", "The remaining notes are on the crystal's structure and ground state.", "The magnetic orders were compared without spin–orbit coupling, which is strong on Pt, and can change which is lowest.", "r²SCAN+U can choose the wrong magnetic order, or give one to a crystal that really has none."], "caution": "The crystal's structure or ground state is in some doubt; see the notes after the results.", "values": {"filled_shells": {"Fe 3d": {"electrons_per_atom": 5.6, "centre_eV": -5.73, "lower_mark_eV": -7.4, "upper_mark_eV": -1.7}, "Pt 5d": {"electrons_per_atom": 7.3, "centre_eV": -4.5, "lower_mark_eV": -7.5, "upper_mark_eV": -0.8}, "O 2p": {"electrons_per_atom": 4.9, "centre_eV": -3.53, "lower_mark_eV": -7.1, "upper_mark_eV": -0.7}}, "states_at_the_fermi_level_per_eV_per_atom": 0.22, "mean_states_per_eV_per_atom_in_ranges_from_the_fermi_level": {"−1.5 to 0 eV": 0.7, "−0.3 to 0 eV": 0.63, "0 to 0.3 eV": 0.16, "0 to 1.5 eV": 0.11}, "shares_at_the_fermi_level_percent": {"O 2p": 65, "Pt 5d": 23, "Fe 3d": 9, "the rest": 3}, "states_at_the_fermi_level_per_eV_per_atom_of_its_element": {"Fe 3d": 0.12, "Pt 5d": 0.31, "O 2p": 0.22}}, "structure": {"cell": {"a": 6.414, "c": 6.243}, "sites": [["Fe", "4a", 0, 0, 0], ["Pt", "4a", 0, 0, 0.483], ["O", "8b", 0, 0.1948, 0.7369], ["O", "8b", 0, 0.1955, 0.242]], "relaxed_in": "r²SCAN+U (U = 2.5 eV on Fe)", "starting_structure": "a calculated one from the Alexandria database"}, "ground_state": {"method": "r²SCAN+U", "program": "our DFT code", "energy_above_hull_meV_per_atom": 30, "magnetic_order": "ferrimagnetic"}, "notes_on_the_results": {"notes": ["Within 1.5 eV of the Fermi level the density of states, per eV and atom and averaged over about 0.1 eV, is highest (0.89) at −0.45 eV. Within 1.5 eV of the Fermi level it is lowest (0.000) at +1.25 eV.", "The remaining notes are on the crystal's structure and ground state.", "The electrons with a U may settle in several states, and this is the lowest that a search found in this cell.", "The crystal comes out as a metal with its U, which suits insulators: a U favours moments, and an order of charges or orbitals that would open a gap can be missed."]}, "run_times": {"this_property": ["Our DFT code, r²SCAN+U single point with density of states (12 atoms, 8×8×8 k-mesh, 15×15×15 k-mesh for the density of states, spin-polarised): 3.3 min on 16 vCPUs (AMD EPYC)."]}}